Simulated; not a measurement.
{"material": "amorphous Si₅₆Al₂₂Zr₂₂ oxynitride with 22% N", "nominal_atomic_percent": {"Al": 8.14, "N": 13.86, "O": 49.14, "Si": 20.72, "Zr": 8.14}, "how_its_cells_were_made": "The learned potential PET-MAD-S 1.6 cooled 6 melts of about 100 atoms (starting temperature 3900 to 4300 K) at 86 to 95 K/ps, with its pressure corrected to DFT's, to 45% of their starting temperature, and then to 300 K in a few ps. VASP, in r²SCAN+rVV10 without spin, then relaxed each glass's atoms and volume at 0 K. Springs kept the hot anions from pairing. So fast a quench leaves more disorder than a real glass has, and the composition may really crystallise or unmix.", "cell": "Number 4 of 6. One cell's values scatter about the glass's.", "atoms_in_the_cell": {"Al": 8, "N": 14, "O": 49, "Si": 21, "Zr": 8}, "structure": {"method": "A learned potential's quench, last relaxed in r²SCAN+rVV10 by our DFT code.", "cubic_cell_side_angstrom": 10.905, "positions_angstrom": {"Al": [[5.03, 0.28, 3.75], [3.84, 7.66, 7.7], [9.49, 1.03, 7.08], [3.6, 4.46, 3.81], [6.69, 0.56, 0.78], [6.31, 3.12, 4.83], [9.09, 8.98, 2.82], [7.75, 3.29, 2.33]], "N": [[0.17, 3.58, 6.73], [2.29, 3.4, 4.56], [10.19, 1.64, 8.63], [4.57, 6.27, 0.09], [7.38, 9.87, 5.9], [4.74, 9.66, 4.8], [3.04, 0.13, 10.77], [9.39, 2.69, 1.84], [1.89, 5.22, 10.75], [6.45, 7.21, 5.28], [3.63, 1.33, 3.01], [5.12, 7.99, 2.05], [3.31, 2.62, 0.37], [1.17, 3.05, 1.63]], "O": [[5.5, 1.56, 10.83], [10.04, 1.3, 5.37], [9.48, 0.1, 2.94], [4.2, 5.95, 4.61], [3.46, 4.44, 2.05], [7.87, 1.61, 6.74], [6.08, 1.32, 4.87], [2.83, 6.81, 8.83], [10.49, 4.3, 9.41], [3.89, 1.77, 8.68], [0.05, 0.58, 0.8], [8.82, 8.08, 4.34], [5.16, 8.76, 7.11], [6.18, 9.86, 0.18], [7.9, 3.32, 4.12], [0.98, 9.76, 9.67], [0.08, 7.76, 6.61], [3.03, 3.64, 6.94], [3.28, 9.41, 8.52], [8.77, 5.76, 5.37], [4.74, 6.24, 7.21], [2.91, 8.45, 0.15], [10.46, 6.8, 10.0], [1.04, 1.12, 3.56], [2.86, 6.97, 2.29], [7.52, 6.07, 2.97], [6.12, 4.46, 5.9], [6.11, 10.56, 2.51], [1.67, 5.65, 5.98], [8.46, 0.52, 0.46], [7.7, 8.57, 1.9], [9.13, 9.06, 10.13], [5.46, 0.49, 7.15], [8.59, 7.5, 8.14], [1.31, 7.49, 4.28], [2.78, 8.05, 6.2], [10.41, 5.09, 1.07], [10.71, 8.62, 2.31], [9.64, 10.22, 7.57], [1.64, 2.9, 8.97], [5.13, 3.57, 3.64], [7.85, 6.71, 10.6], [6.61, 4.3, 1.32], [2.74, 0.82, 5.62], [10.55, 4.29, 3.62], [6.72, 1.91, 2.05], [3.95, 4.34, 9.25], [0.09, 9.8, 4.6], [2.31, 9.49, 3.12]], "Si": [[2.36, 3.96, 0.9], [2.56, 9.61, 9.99], [9.56, 1.08, 1.49], [1.71, 4.02, 6.06], [3.98, 1.41, 10.26], [10.61, 0.42, 4.19], [5.4, 5.89, 5.84], [6.22, 9.2, 1.63], [0.11, 3.09, 8.43], [3.35, 5.73, 9.88], [3.13, 3.21, 8.46], [2.51, 1.73, 4.29], [6.79, 0.54, 6.22], [9.0, 7.5, 9.73], [0.16, 5.38, 10.49], [3.8, 7.43, 1.05], [7.87, 6.72, 4.39], [1.39, 7.22, 5.91], [10.65, 3.8, 2.04], [0.88, 8.84, 3.46], [6.03, 8.85, 5.72]], "Zr": [[3.61, 7.97, 3.85], [4.99, 2.94, 1.65], [10.18, 10.68, 9.73], [6.57, 6.32, 1.1], [3.83, 10.44, 6.78], [9.56, 3.96, 5.22], [9.14, 8.57, 6.62], [2.04, 1.1, 1.46]]}}, "density": {"method": "The volume that VASP's r²SCAN+rVV10 gave after the learned potential's quench.", "known_error": "It was 4% from the measured density (root mean square) in 45 oxide glasses and dense films.", "g_per_cm3": 3.22}, "thermal_conductivity": {"method": "Calculated by the harmonic theory of Allen and Feldman, in r²SCAN+rVV10 without spin, by our plane-wave PAW DFT code. That relaxed the cell's atoms again at its volume, to 0.003 eV/Å, and found its force constants by perturbation theory, at 500 eV and Γ. They were interpolated to 4×4×4 wavevectors, with the long-ranged forces of the Born charges. A mode's diffusivity sums its couplings to the others by the heat flux, and we gave that sum's delta function a Gaussian's standard deviation of 1.5 meV, which is four spacings of the lower half of the modes. The modes have Bose–Einstein statistics, and the structure is frozen at every temperature. Anharmonicity, the long free paths of sound waves, any electrons' heat and a film's interfaces are left out.", "known_error": "It usually reads low, and it failed its check on films. For about 55 bulk oxide glasses at room temperature, it gave a median 0.8 of the measured value, and 0.65 to 1.1 for eight in ten. About a quarter of those were measured as diffusivities, which we multiplied by our own heat capacities. For 19 oxide and nitride films the median was 0.8 too, but that range was 0.5 to 1.6, and it predicted the changes between one laboratory's films no better than assuming none. In–Zn and In–Ga–Zn oxides read 0.45 to 0.75, and no oxide of Hf or Zr could be checked. Other temperatures are nearly unchecked, and the cold values can be much lower still, as Si₃N₄'s was at 100 K.", "at_300_k_w_per_m_k": 0.856, "along_x_y_and_z_at_300_k_w_per_m_k": [0.864, 0.947, 0.757], "by_temperature_w_per_m_k": {"100 K": 0.396, "150 K": 0.571, "200 K": 0.696, "250 K": 0.788, "300 K": 0.856, "400 K": 0.949, "500 K": 1.01, "600 K": 1.04}}, "dielectric_response": {"method": "Perturbation theory in r²SCAN+rVV10 by our DFT code, on a shifted 2×2×2 mesh, with the ions' part from the harmonic modes at Γ. One soft mode can dominate that part in a cell.", "known_error": "These weren't themselves checked against measurements. In 356 oxide cells both constants were a median 2% above those of a method in VASP, whose static constant erred by about 25% against measured oxides. That one was 1.6 to 1.8 times too high for five of nine films with much La or Zr, and only 0.4 to 0.6 of the four highest measured constants, those of Nb₂O₅, SrTa₂O₆, LaLuO₃ and a bismuth borate.", "electronic_dielectric_constant": 3.15, "static_dielectric_constant": 8.09, "mean_born_charges_e": {"Al": 2.78, "N": -2.27, "O": -1.92, "Si": 3.26, "Zr": 4.42}}, "run_times": ["r²SCAN+rVV10 relaxation, perturbation theory with a field and Allen–Feldman sums in our DFT code (100 atoms): 413 s on 16 vCPUs (AMD EPYC)."]}